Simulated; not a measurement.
{"formula": "ZrTiCS", "space_group": "P-6m2", "property": "Bader charges", "method": {"name": "r²SCAN, with Bader's analysis of the density", "program": "our DFT code", "known_error": "In our tests on over 100 crystals, our DFT code's and VASP's mean charges of an element differed by 0.01 e in the median, and by about 0.3 e at most, in perchlorates, where our DFT code's match a calculation with all the electrons."}, "notes": ["Sites are numbered by element in the order of the structure's list, and are given only where an element's atoms differ by 0.05 e or more.", "A Bader charge is not an oxidation state: in a salt it's usually smaller, and in an alloy it also counts how the atoms share the space.", "Our own script averages the atoms' charges, and gives any maximum of the density on a bond between two like atoms of a non-metal or metalloid to those atoms.", "Electrons between the atoms, as in an electride, count as an atom's unless the density has a maximum there."], "values": {"mean_charges_e": {"Zr": 1.79, "Ti": 1.67, "C": -2.11, "S": -1.35}, "charges_of_unlike_sites_e": {"S1": -1.3, "S2": -1.39}, "mean_basin_volumes_Å3": {"Zr": 12.4, "Ti": 9.0, "C": 14.3, "S": 20.3}}, "structure": {"cell": {"a": 3.322, "c": 11.712}, "sites": [["Zr", "2g", 0, 0, 0.342], ["Ti", "2h", "1/3", "2/3", 0.1424], ["C", "2i", "2/3", "1/3", 0.2335], ["S", "1a", 0, 0, 0], ["S", "1d", "1/3", "2/3", 0.5]], "relaxed_in": "r²SCAN", "starting_structure": "a calculated one from the Open Quantum Materials Database"}, "ground_state": {"method": "r²SCAN", "program": "our DFT code", "energy_above_hull_meV_per_atom": 35, "magnetic_order": "none"}, "run_times": {"this_property": ["Our DFT code, r²SCAN single point with Bader charges (8 atoms, 1,125 k-points): 28 s on 4 vCPUs (Intel Xeon)."]}}